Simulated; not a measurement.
{"formula": "MgSnN2", "space_group": "I-42d", "property": "point defect", "of": {"defect": "Al on Mg's site"}, "method": {"name": "r²SCAN supercell at one k-point, searched from several starting structures in PBEsol, corrected for its size, and set against HSE06's band edges", "program": "VASP 6.6.1, with our DFT code for the band edges and the permittivity, and pydefect 0.10.1 for the correction"}, "notes": ["Charges from +1 to −1 were calculated, in a supercell of 64 atoms whose images lie 9.7 Å apart. There, at one mean-value k-point, away from Γ, VASP relaxed nine defect structures with PBEsol, and then, with r²SCAN, the best at each charge that the defect held. A relaxation stops, often at its first step in the second functional, once it is predicted to gain under 4 meV more in the first or 8 meV in the second, and that gain is counted. One that runs out of steps may have up to 50 meV left. The size correction (after Kumagai and Oba) uses a static permittivity of 9.3 to 10.2 by axis.", "Only the nearest neighbours are listed, so longer bonds may be left out.", "The remaining notes are on the crystal's structure and ground state.", "The gap in r²SCAN is typically 20 to 30% too narrow, by our tests."], "caution": "Some of these results are doubtful; see the notes after them.", "structure": {"cell": {"a": 4.83, "c": 9.564}, "sites": [["Mg", "4a", 0, 0, 0], ["Sn", "4b", 0, 0, 0.5], ["N", "8d", 0.254, 0.25, 0.125]], "relaxed_in": "r²SCAN", "starting_structure": "a calculated one from the Open Quantum Materials Database"}, "values": {"host_band_gap_eV": 2.18, "stable_charges": [1, 0], "transition_levels": [{"charges": "+1/0", "above_valence_band_eV": 2.15, "below_conduction_band_eV": 0.03, "kind": "shallow donor"}], "formation_energy_with_fermi_level_at_valence_band_top_eV": {"+1": -1.35, "0": 0.8}, "formation_energy_with_fermi_level_in_mid_gap_eV": -0.26, "growth_for_these_energies": {"chemical_potentials_from_elements_at_0_K_eV": {"Al": -2.98, "Mg": -1.35}, "in_equilibrium_with": ["elemental Sn", "solid Mg₃N₂ from the Materials Project", "solid AlN from the Materials Project"]}}, "ground_state": {"method": "r²SCAN", "program": "our DFT code", "energy_above_hull_meV_per_atom": 21, "magnetic_order": "none"}, "notes_on_the_results": {"notes": ["Aligned by the mean electrostatic potential, HSE06's valence-band top lies 0.54 eV below r²SCAN's, and its conduction-band bottom 0.12 eV above r²SCAN's, whose gap is 1.51 eV with the supercell's settings. These values leave out spin–orbit coupling, which hardly changes the ground state's gap. Unless it is said below, a deep level stays put while those edges move, so its depth changes by that edge's shift.", "The level (+1/0) is shallow: no deeper state of its electron was found by a search that began in PBEsol, and a hydrogen-like model with a calculated band mass of 0.18 free-electron masses binds it by roughly 0.027 eV.", "At a charge of +1, it has 4 N at 1.94 Å, where Mg had 4 N at 2.10 Å.", "By these energies the crystal can't form from N₂ at 1000 K and 1 bar (−1.03 eV for N), so the growth that needs the least of that gas is taken, whether or not it is the best.", "At a charge of −1 the extra electrons spread widely from each of the search's usual starting structures that settled in PBEsol, whose conduction band lies too low. So three distorted starting structures were relaxed again at a k-point where that band lies 0.89 eV higher. None gave a settled structure with those electrons localised in the gap. A DX centre isn't ruled out.", "With the Fermi level less than 1.35 eV above the valence-band top its energy is below zero, so it would form until it had pushed the Fermi level back.", "The remaining notes are on the crystal's structure and ground state.", "The crystal lies 21 meV per atom above another structure of this formula, one from the Materials Project in space group Pna2_1."], "on_the_method": {"known_error": "Twenty donors' levels were 0.15 eV from measured ones on average, but the seven deeper than 0.1 eV were 0.4 off and the worst 1.4; formation energies were 0.5 eV off for Schottky and Frenkel pairs, nearly all in halides, and a like calculation of neutral oxygen vacancies was 0.8 eV off."}}, "run_times": {"this_property": ["Our DFT code, HSE06 single point (8 atoms, 147 k-points): 7.6 min on 16 vCPUs (AMD EPYC).", "Our DFT code, r²SCAN single point with band energies (8 atoms, 6×6×6 k-mesh, bands at 4 k-points): 8 s on 4 vCPUs (AMD EPYC).", "Our DFT code, r²SCAN DFPT Γ-point phonons, permittivity and Born charges with their ground state (8 atoms, 200 k-points, further k-points of its own for the field's response): 28 s on 16 vCPUs (AMD EPYC).", "pydefect, finite-size charge corrections, 8 runs: 2 to 3 s each on 4 vCPUs, summing to 18 s.", "Its runs, timed or not, include those on the perfect crystal, and any on an element, but not those behind its hull of competing phases."]}}